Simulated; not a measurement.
{"formula": "RbNaBeCl4", "space_group": "P2_1/m", "property": "Bader charges", "method": {"name": "r²SCAN+rVV10, with Bader's analysis of the density", "program": "our DFT code", "known_error": "In our tests on over 100 crystals, our DFT code's and VASP's mean charges of an element differed by 0.01 e in the median, and by about 0.3 e at most, in perchlorates, where our DFT code's match a calculation with all the electrons."}, "notes": ["A Bader charge is not an oxidation state: in a salt it's usually smaller, and in an alloy it also counts how the atoms share the space.", "Our own script averages the atoms' charges, and gives any maximum of the density on a bond between two like atoms of a non-metal or metalloid to those atoms.", "The remaining notes are on the crystal's structure and ground state.", "The gap of a halide in r²SCAN+rVV10 is typically 25 to 35% too narrow, by our tests."], "structure": {"cell": {"a": 6.199, "b": 6.727, "c": 8.69, "beta": 109.93}, "sites": [["Rb", "2e", 0.2134, 0.25, 0.4246], ["Na", "2e", 0.2839, 0.25, 0.9559], ["Be", "2e", 0.6998, 0.25, 0.8144], ["Cl", "2e", 0.8829, 0.25, 0.6594], ["Cl", "2e", 0.9048, 0.25, 0.0492], ["Cl", "4f", 0.5092, 0.508, 0.2285]], "relaxed_in": "r²SCAN+rVV10", "starting_structure": "a calculated one from the Alexandria database"}, "values": {"mean_charges_e": {"Rb": 0.88, "Na": 0.89, "Be": 1.72, "Cl": -0.87}, "mean_basin_volumes_Å3": {"Rb": 27.7, "Na": 9.6, "Be": 1.8, "Cl": 32.8}}, "ground_state": {"method": "r²SCAN+rVV10", "program": "our DFT code", "energy_above_hull_meV_per_atom": 5, "magnetic_order": "none"}, "run_times": {"this_property": ["Our DFT code, r²SCAN+rVV10 single point with Bader charges (14 atoms, 120 k-points): 15 s on 16 vCPUs (Intel Xeon)."]}}